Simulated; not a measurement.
{"material": "Cs2AgAuCl6", "space_group": "Fm-3m (225)", "method": "Plane-wave PAW DFT in our DFT code, on a perfect, fully ordered crystal, which may really be disordered, or stable only at another pressure or temperature. The main method, r²SCAN, relaxed it at 0 K within its space group, and searched its primitive cell for a lower electronic or magnetic state. Its Fermi surface is in r²SCAN, PBEsol, LAK (the meta-GGA of Lebeda, Aschebrock and Kümmel), HSE06 and r²SCAN with spin–orbit coupling, all from that structure and any moments, with no further search. Spin–orbit coupling is left out unless it's named. The interpolated bands were cut into sheets at a row of energies, for a thermal mean at 295 K, and Chambers's formula was summed over the electrons' semiclassical orbits on them, without magnetic breakdown. Except in any section on phonons, the scattering isn't calculated. Every state is assumed to have either the same mean free path λ or the same relaxation time, whose size then cancels from the weak-field Hall coefficient.", "definitions": "The Hall tensor R is that of E = (R B) × J, and is negative for electrons. Its mean is a third of its trace. The Hall density is 1/|eR|, from that mean, and counts the carriers only for a single round pocket. ρλ is the resistivity times an equal path, and its mean is that of the mean conductivity. The Hall mobility is the size of the mean R over the mean resistivity, so in an anisotropic metal it mixes directions. It's left out where the anisotropy is extreme, or puts it above the mobility for every choice of axes. The ballistic conductance is per area of the named plane. x lies along a, y in the plane of a and b, and z at right angles to both.", "tests": "Our tests, as shares of a Hall tensor's largest component (or of 0.5e-10 m³/C, if that is more), for assumed scattering: in the main method, finer meshes and sheets moved about 4,000 metals' tensors at 0 K by a median 0.3%, about one in 100 by over 10%, and the worst by 56%. Our own sum over the triangles stands in for the orbits where the usual sheets failed, where ρλ differs over tenfold between directions, or where the tensors at 0 and 295 K lie very far apart. In PBEsol, VASP with BoltzTraP2 repeated 131 cells of up to 8 atoms within a median 2.5% for equal paths and 5% for equal times, though a tenth were over about 20% off, and the worst 73%. The finer settings moved the mean transverse magnetoresistance at 100 T nm by a median 0.3% of itself and up to 20%, where it's over 0.001%. HSE06's k-mesh is twice as coarse as the others', and neither it nor the phonons' meshes were tested.", "lab_check": "Our Hall coefficients missed their lab check, which was fixed beforehand for equal paths. In 15 nonmagnetic compounds at room temperature, two of them silicides and none an aluminide, the main method's differed from the measured ones by a median 59%, with one sign wrong, and 5 of 14 elements' signs were wrong too. For equal times the compounds' differed by 57%, with no sign wrong. With the phonons' own scattering they differed by 39%, with no sign wrong, in the 14 that gave a value. Most of the measurements are of films or were read off figures, and three doubtful ones were left out. Other studies of three of our worst misses, which we looked for only afterwards, differ from those used by up to tenfold and lie nearer to ours, so these figures may overstate our errors up to twofold.", "doubts": ["Dispersion may matter to its structure, and was left out, so any weakly bound layers or chains may lie too far apart.", "Some of these results are doubtful; see the notes after them."], "with_the_phonons'_scattering": "Its phonons weren't calculated, so its stability is unchecked too.", "Hall_coefficient_at_295_K_for_assumed_scattering_1e-10_m3_C": {"r²SCAN": {"equal_mean_free_paths": -4.81, "equal_relaxation_times": 5.59}, "PBEsol": {"equal_mean_free_paths": -4.11, "equal_relaxation_times": 5.75}, "LAK": {"equal_mean_free_paths": -5.28, "equal_relaxation_times": 5.44}, "HSE06": {"equal_mean_free_paths": -5.63, "equal_relaxation_times": 5.24}, "r²SCAN with spin–orbit coupling": {"equal_mean_free_paths": -4.9, "equal_relaxation_times": 5.51}}, "its_mean_for_equal_paths": {"sign": "All 5 methods with a value have it negative, though they share that assumption.", "range_across_methods_1e-10_m3_C": 1.52, "as_percent_of_their_mean_size": 31.0, "equal_times_give_the_opposite_sign_in": ["r²SCAN", "PBEsol", "LAK", "HSE06", "r²SCAN with spin–orbit coupling"]}, "by_band_in_r²SCAN_for_equal_paths": {"about": "The bands near the Fermi level, upwards in energy, but for those with next to no part. Two that a screw axis sticks together on a face of the zone count as one.", "bands": [{"percent_of_the_conductivity": 30.0, "part_of_the_mean_Hall_coefficient_1e-10_m3_C": 6.05}, {"percent_of_the_conductivity": 70.0, "part_of_the_mean_Hall_coefficient_1e-10_m3_C": -10.9}]}, "magnetoresistance": {"about": "The rise of the resistivity in a field, in % and to no finer than 0.001, for equal paths. It depends only on the field times the path. A mean is over fields and currents along x, y and z. These values have no lab check.", "transverse_mean": {"r²SCAN": {"100 T nm": 2.3, "1000 T nm": 46.0}, "PBEsol": {"100 T nm": 2.3, "1000 T nm": 45.0}, "LAK": {"100 T nm": 2.3, "1000 T nm": 46.0}, "HSE06": {"100 T nm": 2.3, "1000 T nm": 47.0}, "r²SCAN with spin–orbit coupling": {"100 T nm": 2.3, "1000 T nm": 46.0}}, "longitudinal_mean": {"r²SCAN": {"100 T nm": 0.53, "1000 T nm": 8.1}, "PBEsol": {"100 T nm": 0.48, "1000 T nm": 7.2}, "LAK": {"100 T nm": 0.57, "1000 T nm": 8.9}, "HSE06": {"100 T nm": 0.54, "1000 T nm": 8.7}, "r²SCAN with spin–orbit coupling": {"100 T nm": 0.52, "1000 T nm": 8.2}}}, "Fermi_surface": {"r²SCAN": {"rho_lambda_1e-16_ohm_m2": 37.8, "mean_speed_1e5_m_s": 6.11, "ballistic_conductance_1e15_S_m2": {"(001)": 0.176, "(110)": 0.201, "(111)": 0.203}}, "PBEsol": {"rho_lambda_1e-16_ohm_m2": 37.3, "mean_speed_1e5_m_s": 6.13, "ballistic_conductance_1e15_S_m2": {"(001)": 0.177, "(110)": 0.204, "(111)": 0.208}}, "LAK": {"rho_lambda_1e-16_ohm_m2": 38.2, "mean_speed_1e5_m_s": 5.9, "ballistic_conductance_1e15_S_m2": {"(001)": 0.176, "(110)": 0.2, "(111)": 0.2}}, "HSE06": {"rho_lambda_1e-16_ohm_m2": 38.2, "mean_speed_1e5_m_s": 6.86, "ballistic_conductance_1e15_S_m2": {"(001)": 0.176, "(110)": 0.2, "(111)": 0.2}}, "r²SCAN with spin–orbit coupling": {"rho_lambda_1e-16_ohm_m2": 37.9, "mean_speed_1e5_m_s": 5.92, "ballistic_conductance_1e15_S_m2": {"(001)": 0.176, "(110)": 0.201, "(111)": 0.202}}}, "at_0_K": {"Hall_coefficient_1e-10_m3_C": {"r²SCAN": {"equal_mean_free_paths": -5.41, "equal_relaxation_times": 5.56}}, "largest_change_of_a_component_with_finer_meshes_and_sheets_in_r²SCAN": {"equal_mean_free_paths": {"1e-10_m3_C": 0.001, "percent_of_the_largest_component": 0.0}, "equal_relaxation_times": {"1e-10_m3_C": 0.008, "percent_of_the_largest_component": 0.1}}}, "copper_calculated_likewise": {"Hall_coefficient_at_295_K_1e-10_m3_C": {"with_the_phonons'_scattering": {"r²SCAN": -0.399, "PBEsol": -0.389, "RPBE": -0.477}, "equal_mean_free_paths": {"r²SCAN": -0.357, "PBEsol": -0.358, "LAK": -0.35, "HSE06": -0.375}, "equal_relaxation_times": {"r²SCAN": -0.452, "PBEsol": -0.453, "LAK": -0.444, "HSE06": -0.472}}, "transverse_magnetoresistance_at_100_T_nm_percent": {"r²SCAN": 0.027, "PBEsol": 0.027, "LAK": 0.027, "HSE06": 0.028}}, "structure_in_r²SCAN": {"conventional_cell": {"lengths_A": [10.2984, 10.2984, 10.2984], "angles_deg": [90.0, 90.0, 90.0]}, "primitive_vectors_A": [[0.0, 5.1492, 5.1492], [5.1492, 0.0, 5.1492], [5.1492, 5.1492, 0.0]], "fractional_sites": [["Cs", 0.25, 0.25, 0.25], ["Cs", 0.75, 0.75, 0.75], ["Ag", 0.0, 0.0, 0.0], ["Au", 0.5, 0.5, 0.5], ["Cl", 0.7469, 0.2531, 0.2531], ["Cl", 0.2531, 0.7469, 0.7469], ["Cl", 0.2531, 0.7469, 0.2531], ["Cl", 0.7469, 0.2531, 0.7469], ["Cl", 0.2531, 0.2531, 0.7469], ["Cl", 0.7469, 0.7469, 0.2531]]}, "notes_on_the_results": {"doubts": ["In HSE06 the program warned of a possible lower state, with a gap or unpaired spins, though true metals can get that warning too. None was searched for.", "The mean Hall coefficient's sign depends on the scattering: r²SCAN's for equal paths is the opposite of that for equal times, and so may be wrong."]}, "run_times": ["r²SCAN relaxation of the crystal, with a search for lower electronic states, in our DFT code (10 atoms): 130 s on 32 vCPUs (Intel Xeon).", "r²SCAN Fermi sheets at 295 K, with their orbits in a magnetic field, in our DFT code (10 atoms): 110 s on 16 vCPUs (AMD EPYC).", "r²SCAN Fermi sheets at 0 K, with their orbits in a magnetic field, in our DFT code, 2 runs (10 atoms): 17 to 43 s each on 16 vCPUs (Intel Xeon).", "PBEsol Fermi sheets at 295 K, with their orbits in a magnetic field, in our DFT code (10 atoms): 131 s on 16 vCPUs (Intel Xeon).", "LAK Fermi sheets at 295 K, with their orbits in a magnetic field, in our DFT code (10 atoms): 68 s on 16 vCPUs (Intel Xeon).", "HSE06 Fermi sheets at 295 K, with their orbits in a magnetic field, in our DFT code (10 atoms): 149 s on 16 vCPUs (Intel Xeon).", "r²SCAN with spin–orbit coupling Fermi sheets at 295 K, with their orbits in a magnetic field, in our DFT code (10 atoms): 167 s on 16 vCPUs (Intel Xeon)."]}